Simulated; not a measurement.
{"formula": "Sr2ZrVO6", "space_group": "P2_1/c", "property": "refractive index and optical absorption", "method": {"name": "r²SCAN+U by independent particles, moved to HSE06's gap, without excitons, local fields, phonons or spin–orbit coupling", "program": "dft", "known_error": "We have no test on magnets, and in our tests on 54 other crystals with direct gaps over 1.2 eV, it missed the refractive index measured below the gap by 3% on average."}, "notes": ["HSE06 can hold up moments and open a false gap in a compound that is really a metal, as many with one d electron or a mixed valence are.", "The onsets share the error of HSE06's gap. In our tests on seven magnetic oxides of Ti or V, HSE06's gap was 0.9 to 2.2 eV wider than the measured one.", "Coordinates of k are in the reciprocal axes of the conventional cell.", "The remaining notes are on the crystal's structure and ground state.", "r²SCAN+U can choose the wrong magnetic order, or give one to a crystal that really has none.", "A U can give moments to a compound with one d electron that really has none, as it does the metal SrVO₃, and VO₂, whose ions really pair."], "caution": "Some of these results are doubtful; see the notes after them.", "structure": {"cell": {"a": 5.639, "b": 5.61, "c": 9.804, "beta": 125.07}, "sites": [["Sr", "4e", 0.2483, 0.0119, 0.7497], ["Zr", "2a", 0, 0, 0], ["V", "2d", 0.5, 0, 0.5], ["O", "4e", 0.211, 0.2221, 0.4759], ["O", "4e", 0.2631, 0.7429, 0.4775], ["O", "4e", 0.3015, 0.0043, 0.2564]], "relaxed_in": "r²SCAN+U (U = 1 eV on V)", "starting_structure": "a calculated one from the Alexandria database"}, "values": {"refractive_index_at_long_wavelengths": 2.16, "electronic_permittivity": 4.67, "refractive_index_at_589_nm": 2.3, "refractive_index_at_589_nm_by_polarisation": {"at 5° from a": 2.27, "along b": 2.29, "nearly perpendicular to the ab plane": 2.33}, "birefringence_at_long_wavelengths": 0.018, "birefringence_at_589_nm": 0.055, "abbe_number": null, "onset_of_direct_absorption_at_1_per_μm_eV": 2.66, "onset_above_band_gap_eV": 0.38, "onset_of_direct_absorption_at_10_per_μm_eV": 2.8, "direct_absorption_at_589_nm_per_μm": 0, "efficiency_of_an_ideal_solar_cell_0.5_μm_thick_by_direct_absorption_percent": 9.3}, "ground_state": {"method": "r²SCAN+U", "program": "dft", "energy_above_hull_meV_per_atom": 21, "magnetic_order": "ferromagnetic"}, "notes_on_the_results": {"notes": ["Every transition is moved up by 1.47 eV, which makes the least direct gap 2.30 eV, as in HSE06. That is also its band gap, to within 0.02 eV.", "The transition across r²SCAN+U's least direct gap, at a point near k = (0.03, 0, 0.4), is weak: its Kane energy 2|p|²/m is 0.02 eV, as a mean over polarisations. That is summed over the 2 transitions within about 0.03 eV of the lowest. The first transition at that point whose mean Kane energy is 1 eV or more lies 1.78 eV higher.", "Direct absorption that is under 1 per μm, but can still matter in a thick piece, begins at the least direct gap of 2.30 eV.", "Some polarisation reaches 1 per μm at 2.49 eV, and at 2.72 eV all of them do, a spread of 0.23 eV. The first polarisation lies at 11° from c and the last nearly perpendicular to the bc plane, 70° apart.", "Up to 9 eV, the mean ε₂, smoothed by 0.1 eV, has peaks of 4.2 at 2.9 eV, 3.7 at 5.1 eV, 3.7 at 5.8 eV and 6.8 at 7.9 eV.", "The mean index rises by 0.2115 from 656 to 486 nm, for an Abbe number of 6.1, which doesn't count, since the crystal absorbs at or near those wavelengths.", "Sunlight (AM1.5G) offers 9.2 mA/cm² above the band gap of 2.28 eV, of which a film 500 nm thick on a mirror, with no reflection at its front, absorbs 5.1. With only the radiative loss of a perfect absorber with that gap, a film's efficiency would be 9.3%. That is as uncertain as the absorption near the edge.", "The shift exceeds the gap that it corrects, so the strength of the absorption near the edge is uncertain. Where that absorption is strong, the index is uncertain too, even at long wavelengths. In a magnet one shift for all transitions is crude, and those within an ion's own shell, which colour many such crystals, are missing."]}, "run_times": {"this_property": ["HSE06 single point with band energies (20 atoms, 36 k-points, bands at 7 k-points, spin-polarised): 62 s on 16 vCPUs (AMD EPYC).", "r²SCAN+U single point with independent-particle optics (20 atoms, 192 k-points, 96-point k-mesh for the optics, 179 bands, k·p interpolation between the k-points, spin-polarised): 85 s on 16 vCPUs (AMD EPYC).", "r²SCAN+U single point with independent-particle optics (20 atoms, 192 k-points, 1 k-point for the optics, 66 empty bands, spin-polarised): 80 s on 16 vCPUs (AMD EPYC).", "Together these used 61 vCPU-minutes."]}}